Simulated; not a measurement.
{"formula": "SmCrO3", "space_group": "Pnma", "property": "relaxed structure and ground state", "method": {"name": "BEEF-vdW", "program": "VASP 6.6.1", "in_general": "The crystal is relaxed with density functional theory in VASP, a plane-wave PAW code, using BEEF-vdW, a nonlocal van der Waals functional that was trained on molecules, solids and surfaces, with spin. DFT starts from a learned potential's guess (PET-MAD or PET-OMat) where that lies near the starting structure, and from the starting structure too where the guess goes far. A few collinear magnetic orders are tried wherever a moment survives, and the relaxation keeps the starting symmetry unless such an order lowers it. All this is at 0 K, for perfectly ordered crystals, without zero-point energy, spin–orbit coupling or a Hubbard U. VASP gives the energies, forces and stresses, and our own optimiser moves the atoms and the cell, with the stress corrected for the finite cutoff.", "caveats": ["Sm's empty 4f level may really lie below the conduction band, and narrow the gap.", "Holding 4f in the core can leave false steps in formation energy against La and Lu, which keep it in the valence. We haven't measured them in BEEF-vdW. A frozen 4f shell overstates the lanthanides' contraction. In our r²SCAN tests against measured cells, insulators' volumes were typically 2% too large with Pr or Nd and 1 to 2% too small with Dy to Tm, against 0.5% too large with Y, La or Lu.", "Our PAW files hold the 4f electrons of Sm in the core, as those of a trivalent ion, so its 4f moments and levels are left out unless a method treats that shell by name."]}, "notes": ["Sm is calculated as trivalent, with its 4f electrons held in the core, so their moment and levels are left out."], "structure": {"cell": {"a": 5.605, "b": 7.717, "c": 5.394}, "sites": [["Sm", "4c", 0.0589, 0.25, 0.4859], ["Cr", "4a", 0, 0, 0], ["O", "4c", 0.4735, 0.25, 0.5925], ["O", "8d", 0.2037, 0.5482, 0.7008]], "relaxed_in": "BEEF-vdW", "starting_structure": "a calculated one from the Materials Project", "before_relaxation": {"space_group": "Pnma", "cell": {"a": 5.547, "b": 7.654, "c": 5.352}, "sites": [["Sm", "4c", 0.058, 0.25, 0.4856], ["Cr", "4a", 0, 0, 0], ["O", "4c", 0.474, 0.25, 0.5926], ["O", "8d", 0.2038, 0.5486, 0.7014]]}}, "values": {"volume_Å3_per_atom": 11.67, "density_g_per_cm3": 7.13, "formation_energy_eV_per_atom": -2.811, "band_gap_eV": 1.66, "least_direct_gap_eV": 1.69, "magnetic_order_without_4f_moments": "antiferromagnetic", "net_spin_moment_without_4f_moments_μB_per_formula_unit": 0.0, "largest_atomic_spin_moment_without_4f_moments_μB": 2.33}, "notes_on_the_results": {"notes": ["Relaxed SmCrO₃: space group Pnma, 20 atoms in the primitive cell, 11.67 Å³ per atom, 7.13 g/cm³", "Neighbours: Sm has 8 O at 2.32 to 2.70 Å [1 more O at 3.16 Å]. Cr has 6 O (2 at 2.00, 2 at 2.01 and 2 at 2.02 Å) [CrO₆ octahedron]. O1 has 2 Cr at 2.00 Å (150° apart) and 2 Sm at 2.32 and 2.39 Å. O2 has 2 Cr at 2.01 and 2.02 Å (150° apart) and 3 Sm (1 at 2.37, 1 at 2.56 and 1 at 2.70 Å). The shortest Sm–Cr distance is 3.14 Å, Sm–Sm 3.79 Å and Cr–Cr 3.86 Å.", "Formation energy: −2.811 eV per atom, from rhombohedral Sm (space group R-3m), antiferromagnetic bcc Cr (space group Im-3m) and O₂ molecules.", "Holding 4f in the core can leave false steps in formation energy against La and Lu, which keep it in the valence. We haven't measured them in BEEF-vdW. A frozen 4f shell overstates the lanthanides' contraction. In our r²SCAN tests against measured cells, insulators' volumes were typically 2% too large with Pr or Nd and 1 to 2% too small with Dy to Tm, against 0.5% too large with Y, La or Lu. Sm's empty 4f level may really lie below the conduction band, and narrow the gap.", "Magnetism: antiferromagnetic, with no net moment. Spins are opposed in all of the Cr–Cr pairs at 3.86 Å and in all at 3.89 Å. The spins form alternating (110) layers, 2.3 Å apart. The pairs that O bridges at over 140° are Cr–O–Cr at 3.86 Å (150°) and 3.89 Å (150°), all opposed. The moments within atomic spheres, whose radii are about 0.4 of each atom's shortest bond and so grow with it, are Cr ±2.33 μB. Sm's 4f moment is left out, since its 4f electrons are held in the core.", "This is the lowest state found from 18 collinear starts. On the structure relaxed from parallel spins, rougher runs with fewer k-points give the states these energies in meV per Cr, by the share of Cr–Cr pairs that are opposed: this order (all at 3.86 Å, all at 3.90 Å and none at 5.40 Å), −36; half at 3.86 Å, all at 3.90 Å and none at 5.40 Å, −30; none at 3.86 Å, all at 3.90 Å and none at 5.40 Å, −25; all at 3.86 Å, half at 3.90 Å and all at 5.40 Å, −25; parallel, 0. With each relaxed and with the full k-points, this state lies 40 meV per Cr below parallel spins. The list leaves out further states, from −24 up.", "Band gap (BEEF-vdW): 1.66 eV, indirect, from the zone-boundary point k = (0.5, 0, 0.5) to Γ. The least direct gap is 1.69 eV, at Γ. Here k is in the reciprocal axes of the conventional cell."]}, "run_times": {"this_calculation": ["The learned potential PET-OMat, first guess at the structure, which DFT may not use (20 atoms): 10 s on 4 vCPUs (AMD EPYC).", "VASP, BEEF-vdW single point, 23 runs: from 38 s (20 atoms, 24 k-points, light settings) to 16 min (20 atoms, 24 k-points, spin-polarised, light settings) on 32 vCPUs, summing to 85 min.", "The learned potential PET-OMat, finite-difference Hessian to precondition DFT's relaxation, 3 runs: from 12 s (20 atoms) to 18 s (40 atoms) on 4 vCPUs (Intel Xeon), summing to 45 s.", "VASP, BEEF-vdW relaxation, 3 runs (spin-polarised): from 2.5 min (20 atoms, 24 k-points, 3 steps) to 15 min (40 atoms, 12 k-points, 4 steps) on 32 vCPUs, summing to 22 min.", "VASP, BEEF-vdW single point with band energies (20 atoms, 96 k-points, bands at 181 k-points, spin-polarised): 22 min on 32 vCPUs (AMD EPYC).", "Together these used 69 vCPU-hours."]}}